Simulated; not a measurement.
{"formula": "TlPdInF6", "space_group": "C2", "property": "band gap", "method": {"name": "HSE06, without phonons or spin–orbit coupling, but for the values that name the coupling", "program": "dft", "known_error": "We have no test on such crystals, and in our tests on nine compounds of Pd, Pt or Ir without moments, none an oxide, fluoride or chloride, HSE06 missed the measured gap by 0.3 eV on average, either way."}, "notes": ["If this gap lies between the filled and the empty d levels of Pd, excitations within that shell can absorb light far below it.", "HSE06's band edges were sought on its k-mesh, at points where the ground state's bands lie at or near their edges, and where its own levels pointed to a narrower gap. So a place that symmetry doesn't fix is usually taken from those bands, and is only rough.", "The change that spin–orbit coupling makes to the gap is from HSE06 made self-consistent with it.", "In our tests on five halides of Tl or Pb, HSE06's gap with the coupling was 0.4 to 1.0 eV narrower than the measured one.", "Coordinates of k are in the reciprocal axes of the conventional cell."], "structure": {"cell": {"a": 6.15, "b": 9.327, "c": 5.942, "beta": 94.44}, "sites": [["Tl", "2a", 0, 0, 0], ["Pd", "2b", 0, 0.6809, 0.5], ["In", "2b", 0, 0.3347, 0.5], ["F", "4c", 0.1264, 0.211, 0.7539], ["F", "4c", 0.1543, 0.5197, 0.6614], ["F", "4c", 0.193, 0.8301, 0.6521]], "relaxed_in": "r²SCAN", "starting_structure": "a calculated one from the Alexandria database"}, "values": {"band_gap_eV": 3.48, "gap_type": "indirect", "valence_top_at": "zone-boundary point k = (0.5, 0.5, −0.5)", "conduction_bottom_at": "near k = (0.37, 0, −0.22)", "least_direct_gap_eV": 3.51, "least_direct_gap_at": "near k = (0.4, 0, −0.4)", "band_gap_with_spin_orbit_eV": 3.44, "gap_type_with_spin_orbit": "indirect, but nearly direct", "least_direct_gap_with_spin_orbit_eV": 3.47}, "ground_state": {"method": "r²SCAN", "program": "dft", "energy_above_hull_meV_per_atom": 104, "band_gap_eV": 1.62, "band_gap_with_spin_orbit_eV": 1.56, "magnetic_order": "none"}, "run_times": {"this_property": ["HSE06 single point with band energies, 2 runs (9 atoms): 12 s (3×3×3 k-mesh, bands at 4 k-points) and 30 s (63 k-points, bands at 9 k-points) on 16 vCPUs (Intel Xeon).", "HSE06+SOC single point with band energies (9 atoms, 3×3×3 k-mesh, bands at 4 k-points): 2.4 min on 16 vCPUs (Intel Xeon).", "Together these used 49 vCPU-minutes."]}}